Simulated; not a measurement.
{"formula": "Fr2WF6", "space_group": "I4/mmm", "property": "band gap", "method": {"name": "HSE06, without phonons or spin–orbit coupling", "program": "dft", "known_error": "In our one test on a magnet of a 4d or 5d metal HSE06's gap was about 2 eV wider than the measured one, and in 44 magnetic insulators of 3d metals it missed by 0.7 eV on average."}, "notes": ["Spin–orbit coupling, which is left out, may change this gap.", "An atomic sphere holds only a third to three quarters of a 4d or 5d ion's spin.", "Coordinates of k are in the reciprocal axes of the conventional cell.", "The remaining notes are on the crystal's structure and ground state.", "Nearly all the compounds of Fr from which the hull is built are copies of like elements' compounds, so a missing competing phase is likelier than usual.", "The gap in r²SCAN+U may be too narrow, but a U on Mo or W can also open a gap in a crystal that is really a metal.", "The magnetic orders were compared without spin–orbit coupling, which is strong on W, and can change which is lowest.", "r²SCAN+U can choose the wrong magnetic order, or give one to a crystal that really has none.", "With a U, an order of the d orbitals can distort a crystal far more than it really does."], "caution": "The crystal's structure or ground state is in some doubt; see the notes after the results.", "values": {"band_gap_eV": 2.13, "gap_type": "direct", "valence_top_at": "zone-boundary point k = (0, 0, 1)", "conduction_bottom_at": "zone-boundary point k = (0, 0, 1)", "least_direct_gap_eV": 2.13, "band_gap_with_spin_orbit_eV": null, "sizes_of_the_largest_moments_within_atomic_spheres_μB": {"W": 0.92}}, "structure": {"cell": {"a": 6.45, "c": 9.752}, "sites": [["Fr", "4d", 0, 0.5, 0.25], ["W", "2a", 0, 0, 0], ["F", "4e", 0, 0, 0.2082], ["F", "8h", 0.2144, 0.2144, 0]], "relaxed_in": "r²SCAN+U (U = 3 eV on W)", "starting_structure": "a guess, made by putting other elements into another crystal's structure, with its cell estimated from like compounds, by learned potentials and a fit to DFT's volumes"}, "ground_state": {"method": "r²SCAN+U", "program": "dft", "energy_above_hull_meV_per_atom": 0, "band_gap_eV": 2.35, "band_gap_with_spin_orbit_eV": 2.23, "magnetic_order": "ferromagnetic", "kind_of_order_is_decided_in_this_method": false}, "notes_on_the_results": {"notes": ["Both edges belong to the majority spin.", "The valence bands are as high at the zone-boundary point k = (0.5, 0.5, 0), to within 0.01 eV.", "HSE06 with spin–orbit coupling isn't set up here for magnets. The change that the coupling makes in r²SCAN+U would leave a gap of 2.01 eV, but what it does to this partly filled shell there needn't hold in HSE06.", "The remaining notes are on the crystal's structure and ground state.", "The crystal's relaxation began in space group Fm-3m with 9 atoms in the primitive cell, and didn't keep that symmetry.", "The lowest calculated mixture of competing phases rests on the fitted energy of W, with which that metal's compounds are usually off by 0.1 eV for each of its atoms, and seldom by over 0.3. Alloys and other metal-rich compounds of W are left out in r²SCAN+U, and one of them might lower the mixture.", "The magnetic order is undecided, since the lowest states are too close to rank with confidence."]}, "run_times": {"this_property": ["HSE06 single point with band energies, 2 runs (9 atoms, 48 k-points, bands at 3 k-points, spin-polarised): 29 to 37 s each on 16 vCPUs (Intel Xeon).", "PBEsol+U single point, 2 runs (9 atoms, 16 k-points, spin-polarised): 11 to 12 s each on 4 vCPUs (Intel Xeon).", "PBEsol+U search for the lowest filling of the orbitals (9 atoms, 16 k-points, spin-polarised, light settings): 44 s on 4 vCPUs (Intel Xeon).", "Together these used 22 vCPU-minutes."]}}